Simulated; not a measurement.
{"formula": "Cu2Zn0.75Fe0.25SiS4", "space_group": "Pmn2_1", "property": "random alloy", "of": {"alloy": "Cu2Zn1-xFexSiS4", "x": 0.25}, "method": {"name": "r²SCAN on a special quasirandom cell of 128 atoms, at 0 K and without the entropy of mixing; the gap is HSE06's without spin–orbit coupling, from that cell's highest filled level to its lowest empty one", "program": "The DFT code, and icet 4.0 for the arrangement", "known_error": "In our tests on 44 magnetic insulators of 3d metals, HSE06 missed the measured gap, mostly an edge of absorption, by 0.7 eV on average, and was usually too wide."}, "notes": ["The gap is that of one small arrangement, whose outermost levels may lie on a few atoms, so it can differ in a larger cell.", "In our tests two codes' mixing energies differed by up to 1.3 meV per atom, which here would be 0.06 eV in the interaction parameter.", "Without a U, r²SCAN's gap in a compound with moments on an open d shell can be several times too narrow, or missing.", "r²SCAN can choose the wrong magnetic order for an end member, or give one to a crystal that really has none.", "The cell holds only 4 Fe atoms, so it is a rough stand-in for a random alloy.", "The distances are means over each shared site's 4 nearest atoms."], "values": {"band_gap_eV": 2.45, "mixing_energy_meV_per_atom": -0.1, "interaction_parameter_eV_per_shared_site": -0.004, "formation_energy_eV_per_atom": -0.651, "net_spin_moment_μB_per_atom": null, "mean_sizes_of_spin_moments_in_atomic_spheres_μB": {"Fe": 3.21}, "density_g_per_cm3": 4.02, "volume_Å3_per_atom": 17.91, "volume_above_vegards_law_percent": 0.0, "mean_nearest_neighbour_distances_Å": {"Zn–S": 2.35, "Fe–S": 2.34}}, "structure": {"cell": {"a": 7.33, "b": 6.393, "c": 6.114}, "sites": [["Cu", "4b", 0.248, 0.1722, 0], [{"Zn": 0.75, "Fe": 0.25}, "2a", 0, 0.3473, 0.4902], ["Si", "2a", 0, 0.6704, 0.9895], ["S", "2a", 0, 0.3545, 0.8732], ["S", "2a", 0, 0.68, 0.3408], ["S", "4b", 0.2372, 0.8335, 0.8715]], "relaxed_in": "r²SCAN", "starting_structure": "one between the relaxed Cu2ZnSiS4 and Cu2FeSiS4, both begun in the structure of Cu2ZnSiS4, which is a measured one from the Crystallography Open Database"}, "ground_state": {"method": "r²SCAN", "program": "dft", "energy_above_hull_meV_per_atom": 0}, "notes_on_the_results": {"notes": ["The cell's spins were started in the antiferromagnetic order that was found for Cu2FeSiS4. No other start was tried, so a lower state may exist, and a real alloy's spins may be disordered. The mixing energy is taken from each end member's own lowest state, which for Cu2ZnSiS4 has no moments.", "The cell's net moment of 0.06 μB per atom doesn't count as a value, since it depends on how this one arrangement shares the atoms between the two directions of spin.", "The structure is the supercell's average, in Cu2ZnSiS4's symmetry, and the atoms lie up to 0.03 Å from its sites. A learned potential took the relaxation's first steps, and DFT finished it.", "The formation energy is relative to fcc Cu, hcp Zn, ferromagnetic bcc Fe, diamond Si and orthorhombic S₈."]}, "run_times": {"this_property": ["r²SCAN single point, 2 runs (16 atoms): 17 s (150 k-points) and 30 s (36 k-points, spin-polarised) on 4 vCPUs (AMD EPYC).", "r²SCAN relaxation (16 atoms, 36 k-points, 4 steps): 11 s on 4 vCPUs (AMD EPYC).", "r²SCAN single point with band energies (16 atoms, 36 k-points, bands at 72 k-points): 8 s on 16 vCPUs (AMD EPYC).", "r²SCAN single point with band energies (16 atoms, 36 k-points, bands at 4 k-points): 16 s on 4 vCPUs (AMD EPYC).", "The learned potential PET-OMat, first guess at the structure, which DFT may not use (16 atoms): 8 s on 4 vCPUs (Intel Xeon).", "r²SCAN single point, 7 runs (16 atoms): from 21 s (48 k-points, light settings) to 29 s (48 k-points, spin-polarised, light settings) on 4 vCPUs (Intel Xeon), summing to 3.0 min.", "r²SCAN single point, 13 runs (spin-polarised): from 12 s (32 atoms, 24 k-points, light settings) to 9.6 min (128 atoms, 3×3×3 k-mesh) on 16 vCPUs, summing to 14 min.", "r²SCAN relaxation, 2 runs (spin-polarised): 21 s (16 atoms, 72 k-points, 5 steps) and 7.2 min (128 atoms, 12 k-points, 4 steps) on 16 vCPUs (Intel Xeon).", "r²SCAN single point with band energies, 5 runs (spin-polarised): from 87 s (32 atoms, 75 k-points, bands at 15 k-points) to 15 min (128 atoms, 3×3×3 k-mesh, bands at 16 k-points) on 16 vCPUs, summing to 32 min.", "The learned potential PET-OMat, relaxations of the shaken end members, with the choice of their supercell (128 atoms): 57 s on 4 vCPUs (AMD EPYC).", "icet and the learned potential PET-OMat, search for a special quasirandom structure, and its relaxation to start DFT from (128 atoms): 45 s on 4 vCPUs (AMD EPYC).", "HSE06 single point with band energies (128 atoms, 4 k-points, bands at 1 k-point, spin-polarised): 19 min on 32 vCPUs (Intel Xeon).", "Together these used 25 vCPU-hours.", "Its runs, timed or not, include those on its pure end members."]}}